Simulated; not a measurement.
{"formula": "V5Se2S6", "space_group": "C2/m", "property": "orbital make-up of the electronic states", "method": {"name": "r²SCAN, with Löwdin's projections of the states", "program": "our DFT code", "known_error": "In our tests on 61 crystals, our DFT code and VASP agreed within 0.05 eV on a centre and 1 point on a share nine times in ten, but another choice of orbitals often changes a share by 10 to 60% of itself, and typically moves a centre by 0.1 eV, or by 0.3 for an early metal's d and 0.7 for a metal's p."}, "notes": ["Our DFT code projects the states on free atoms' orbitals, made orthogonal by Löwdin's method, and our own script averages over energy, so counts and shares are approximate.", "A shell's centre is the mean energy of the middle 80% of its filled states, over all its element's atoms, and its marks are the means around their 10% and 90% points. Its count includes its share of the bonds, so a formally empty shell has one too.", "Energies are from the valence-band top, and states are counted down to −17 eV. A shell may have gaps between its marks, so its centre is a mean and needn't be a level. Weight in a distant band can pull a mark far out, and the centre too.", "The shares of the highest filled and the lowest empty state are means over any states that are degenerate with them. Those within 0.3 eV can differ, since a flatter band nearby can outweigh that state.", "The rest of the states lies in shells that aren't named, such as most elements' outer s, or in no orbital, as between the atoms. Most metals' empty p shells aren't projected on, so their neighbours' counts and shares take in part of that weight.", "These states are calculated without spin–orbit coupling, which would split Se 4p.", "The remaining notes are on the crystal's structure and ground state.", "r²SCAN can choose the wrong magnetic order, or give one to a crystal that really has none."], "caution": "The crystal's structure or ground state is in some doubt; see the notes after the results.", "values": {"filled_shells": {"V 3d": {"electrons_per_atom": 3.7, "centre_eV": -2.3, "lower_mark_eV": -5.9, "upper_mark_eV": -0.5}, "Se 4p": {"electrons_per_atom": 4.6, "centre_eV": -3.0, "lower_mark_eV": -5.4, "upper_mark_eV": -1.2}, "S 3p": {"electrons_per_atom": 4.6, "centre_eV": -3.68, "lower_mark_eV": -5.4, "upper_mark_eV": -1.8}}, "shares_within_0.3_eV_of_the_valence_band_top_percent": {"V 3d": 70, "S 3p": 20, "Se 4p": 8, "the rest": 3}, "shares_within_0.3_eV_of_the_conduction_band_bottom_percent": {"V 3d": 83, "S 3p": 13, "Se 4p": 2, "the rest": 2}, "shares_of_the_highest_filled_state_percent": {"V 3d": 69, "S 3p": 17, "Se 4p": 5, "the rest": 9}, "shares_of_the_lowest_empty_state_percent": {"V 3d": 82, "S 3p": 15, "the rest": 3}, "other_spins_edge_below_the_valence_band_top_eV": 0.32, "other_spins_edge_above_the_conduction_band_bottom_eV": 0.16, "top_and_bottom_have_opposite_spins": false}, "structure": {"cell": {"a": 11.406, "b": 7.019, "c": 8.175, "beta": 133.5}, "sites": [["V", "2a", 0, 0, 0], ["V", "4h", 0, 0.2106, 0.5], ["V", "4i", 0.2427, 0, 0.955], ["Se", "4i", 0.3055, 0, 0.3294], ["S", "4i", 0.2112, 0, 0.6461], ["S", "8j", 0.0513, 0.2419, 0.8401]], "relaxed_in": "r²SCAN", "starting_structure": "a calculated one, made by putting other elements into a structure from the Materials Project or the Crystallography Open Database and relaxing it with the learned potential PET-OMat"}, "ground_state": {"method": "r²SCAN", "program": "our DFT code", "energy_above_hull_meV_per_atom": 5, "magnetic_order": "ferromagnetic"}, "notes_on_the_results": {"notes": ["The remaining notes are on the crystal's structure and ground state.", "Calculated moments can open a gap as narrow as this crystal's in one that is really a metal, as r²SCAN's do in TaSe₂, though a real gap may also be wider."]}, "run_times": {"this_property": ["Our DFT code, r²SCAN single point with density of states (13 atoms, 6×6×6 k-mesh, 11×11×11 k-mesh for the density of states, spin-polarised): 1.7 min on 16 vCPUs (AMD EPYC)."]}}